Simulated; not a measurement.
{"material": "amorphous SiTiO₄ on 4H-SiC", "family": "amorphous insulators on GaN and silicon carbide", "design": {"channel": "4H-SiC", "host": "Si", "guest": "Ti", "share": 0.5, "nitrogen": 0}, "what": "one cell of amorphous SiTiO₄", "formula": "Ti18O72Si18", "method": "Quenched from the melt with the learned potential PET-MAD, which also gave the vibrations, and relaxed with its cell in r²SCAN (our DFT code). The gap with vibrations is from one snapshot, so its difference from the gap at rest is noisy. A gap is at Γ. It passes over one filled level for every 20 anions, and up to as many empty ones that are spread over fewer than ten atoms. The optical permittivity is from r²SCAN in VASP.", "check_against_measurements": {"summary": "Barriers for holes were compared with 18 photoemission values from three groups, mostly of simple oxides on GaN. A change of insulator within one group's values was 0.63 eV off, against 1.03 eV for predicting no change, but among the metal oxides alone it was hardly better than predicting no change. Barriers for electrons failed the same check (1.6 eV off, no better than no change), and oxynitrides, the interface's own dipole and the other properties are unchecked.", "properties": {"barrier for holes": {"bar": "missed, with an error in a change of 0.63 eV, where 0.5 was allowed and predicting no change gives 1.03", "least_change_taken_as_resolved": "0.65 eV"}}, "failed": {"barrier for electrons": "an error in a change of 1.63 eV, against a bar of 0.50 and 1.60 for predicting no change"}}, "caveats": ["The hybrid's gaps of these glasses can miss those of real films by about 2 eV either way. Silica's is 9.9 eV against a measured 8.9 (Afanas'ev and Stesmans, 2000), and MgO's barriers on GaN are 2.3 eV for holes and 0.1 for electrons, against a measured 1.2 and 2.8 (Supardan and colleagues, 2019)."], "caution": "Some of these results are doubtful; see the notes after them.", "quench_ps": 13.8, "partly_crystallised": false, "density_g_cm3": 2.361, "optical_permittivity_zz": 2.823, "gap_ev": {"r2scan": 3.884, "hse06": 4.99, "dielectric_dependent_pbe0": 6.995, "dielectric_dependent_pbe0_with_vibrations": 6.687}, "cations": {"Si": {"anions_around": 4.0, "median_bond_angstrom": 1.621}, "Ti": {"anions_around": 4.722, "median_bond_angstrom": 1.834}}, "largest_force_left_ev_angstrom": 0.03, "structure_from_learned_potential": {"lattice_angstrom": [[12.058, 0.0, 0.0], [0.0, 12.058, 0.0], [0.0, 0.0, 12.058]], "sites_fractional": [["O", 0.8569, 0.4936, 0.7084], ["O", 0.0804, 0.1945, 0.5534], ["Si", 0.9513, 0.2472, 0.2869], ["O", 0.1027, 0.9192, 0.2171], ["O", 0.4046, 0.2792, 0.1833], ["O", 0.0781, 0.5429, 0.1419], ["O", 0.4581, 0.0131, 0.7629], ["O", 0.9918, 0.7462, 0.2984], ["O", 0.6476, 0.4988, 0.0265], ["Ti", 0.0967, 0.9438, 0.7893], ["O", 0.9678, 0.0243, 0.8106], ["Ti", 0.9848, 0.8843, 0.3389], ["O", 0.8712, 0.5898, 0.0556], ["O", 0.2326, 0.0662, 0.1264], ["O", 0.4706, 0.2232, 0.8023], ["O", 0.149, 0.6577, 0.6197], ["O", 0.7123, 0.6358, 0.4273], ["O", 0.1189, 0.5441, 0.3832], ["Ti", 0.7622, 0.9578, 0.306], ["O", 0.5292, 0.5678, 0.5164], ["O", 0.127, 0.9952, 0.6462], ["O", 0.4056, 0.6579, 0.0661], ["Ti", 0.2578, 0.0929, 0.9863], ["Si", 0.3596, 0.3378, 0.0706], ["Ti", 0.3193, 0.0003, 0.7055], ["Si", 0.7061, 0.1647, 0.9798], ["O", 0.2204, 0.8349, 0.0482], ["O", 0.9176, 0.2055, 0.4092], ["Ti", 0.4405, 0.3692, 0.7781], ["O", 0.4067, 0.0785, 0.9611], ["Ti", 0.7369, 0.6163, 0.9961], ["Ti", 0.2927, 0.7175, 0.9823], ["Ti", 0.1827, 0.3155, 0.8779], ["Si", 0.7128, 0.1953, 0.226], ["Si", 0.1932, 0.2298, 0.6179], ["O", 0.257, 0.3992, 0.3157], ["O", 0.0517, 0.9631, 0.0017], ["O", 0.0149, 0.7627, 0.0863], ["O", 0.2834, 0.251, 0.9973], ["Si", 0.5003, 0.3394, 0.2628], ["O", 0.2535, 0.1485, 0.3412], ["O", 0.6686, 0.737, 0.054], ["Ti", 0.9607, 0.6413, 0.1626], ["Si", 0.0503, 0.9814, 0.5368], ["O", 0.7096, 0.1008, 0.3215], ["O", 0.9028, 0.7066, 0.715], ["O", 0.0137, 0.3648, 0.294], ["Si", 0.4934, 0.1023, 0.8584], ["Si", 0.1607, 0.5001, 0.0457], ["O", 0.3185, 0.5272, 0.4786], ["Si", 0.9473, 0.1806, 0.5371], ["O", 0.6208, 0.0934, 0.902], ["O", 0.494, 0.4696, 0.2315], ["Si", 0.097, 0.8677, 0.0903], ["O", 0.5654, 0.4364, 0.8308], ["O", 0.9141, 0.5554, 0.3039], ["O", 0.2864, 0.1347, 0.6438], ["O", 0.0985, 0.8061, 0.7523], ["Ti", 0.8444, 0.6873, 0.3812], ["Ti", 0.2648, 0.7308, 0.6944], ["O", 0.837, 0.2493, 0.2165], ["O", 0.1107, 0.1692, 0.93], ["O", 0.1951, 0.6072, 0.9736], ["O", 0.256, 0.3074, 0.5287], ["O", 0.0899, 0.0036, 0.4072], ["O", 0.4722, 0.3665, 0.0044], ["Ti", 0.8495, 0.4061, 0.5882], ["Si", 0.2503, 0.5257, 0.3642], ["O", 0.6789, 0.2947, 0.9585], ["O", 0.1033, 0.4117, 0.9594], ["O", 0.2764, 0.4418, 0.0909], ["O", 0.1511, 0.2862, 0.7324], ["O", 0.8951, 0.9716, 0.2447], ["Ti", 0.1529, 0.0709, 0.2632], ["O", 0.3737, 0.6351, 0.656], ["Si", 0.8038, 0.6182, 0.7286], ["Si", 0.5949, 0.3991, 0.9571], ["O", 0.428, 0.4215, 0.64], ["Si", 0.4114, 0.5376, 0.5727], ["O", 0.311, 0.6141, 0.2823], ["Si", 0.6611, 0.5699, 0.5318], ["O", 0.3113, 0.7478, 0.8394], ["O", 0.8373, 0.1394, 0.96], ["O", 0.7, 0.6332, 0.6438], ["O", 0.3059, 0.3961, 0.8422], ["Ti", 0.4422, 0.6098, 0.2036], ["O", 0.3093, 0.8667, 0.6384], ["O", 0.8317, 0.8536, 0.4012], ["Ti", 0.3078, 0.2822, 0.3908], ["O", 0.9331, 0.0475, 0.5553], ["O", 0.6639, 0.8858, 0.2214], ["O", 0.9297, 0.6576, 0.5034], ["O", 0.8722, 0.2571, 0.6163], ["O", 0.235, 0.9997, 0.841], ["O", 0.6824, 0.136, 0.1089], ["O", 0.6242, 0.294, 0.2446], ["Si", 0.0034, 0.477, 0.3685], ["O", 0.4576, 0.3055, 0.3858], ["O", 0.0222, 0.8512, 0.5184], ["Si", 0.6685, 0.7553, 0.1875], ["O", 0.5575, 0.6983, 0.2401], ["O", 0.0412, 0.1629, 0.2298], ["O", 0.7879, 0.7072, 0.2286], ["Ti", 0.9791, 0.087, 0.942], ["O", 0.956, 0.436, 0.4882], ["O", 0.7527, 0.6294, 0.8511], ["Ti", 0.0137, 0.7216, 0.6116], ["O", 0.715, 0.4445, 0.5339]]}, "structure_after_r2scan": {"lattice_angstrom": [[11.666, 0.213, -0.101], [0.213, 12.381, 0.094], [-0.101, 0.094, 12.273]], "sites_fractional": [["O", 0.8599, 0.4927, 0.7022], ["O", 0.0827, 0.1976, 0.5564], ["Si", 0.9555, 0.2499, 0.286], ["O", 0.115, 0.915, 0.2231], ["O", 0.4016, 0.2791, 0.188], ["O", 0.0664, 0.5434, 0.1406], ["O", 0.4742, 0.0172, 0.7702], ["O", 0.9966, 0.7451, 0.302], ["O", 0.6436, 0.5036, 0.0273], ["Ti", 0.1017, 0.9457, 0.7742], ["O", 0.9717, 0.0187, 0.8158], ["Ti", 0.989, 0.8814, 0.3339], ["O", 0.8649, 0.602, 0.0506], ["O", 0.2408, 0.0668, 0.129], ["O", 0.4623, 0.2276, 0.803], ["O", 0.151, 0.6638, 0.6195], ["O", 0.7055, 0.6488, 0.4224], ["O", 0.1153, 0.542, 0.3751], ["Ti", 0.7573, 0.9505, 0.29], ["O", 0.5237, 0.5709, 0.5107], ["O", 0.1253, 0.9944, 0.6358], ["O", 0.3998, 0.6399, 0.0684], ["Ti", 0.2586, 0.097, 0.9908], ["Si", 0.355, 0.3377, 0.0761], ["Ti", 0.3327, 0.997, 0.7136], ["Si", 0.7106, 0.1726, 0.9842], ["O", 0.2205, 0.8263, 0.0499], ["O", 0.9204, 0.2137, 0.4067], ["Ti", 0.4363, 0.3727, 0.7796], ["O", 0.4103, 0.0848, 0.9595], ["Ti", 0.7278, 0.6187, 0.9862], ["Ti", 0.2848, 0.7053, 0.9852], ["Ti", 0.1815, 0.3183, 0.8801], ["Si", 0.717, 0.1879, 0.2234], ["Si", 0.1992, 0.2245, 0.6226], ["O", 0.2615, 0.395, 0.3275], ["O", 0.0503, 0.9701, 0.0214], ["O", 0.0109, 0.7695, 0.0946], ["O", 0.2818, 0.2542, 0.0007], ["Si", 0.5005, 0.3333, 0.2668], ["O", 0.2614, 0.1434, 0.3472], ["O", 0.6599, 0.7376, 0.0465], ["Ti", 0.9514, 0.6499, 0.1626], ["Si", 0.0451, 0.9817, 0.5285], ["O", 0.7144, 0.0924, 0.315], ["O", 0.9036, 0.7003, 0.7138], ["O", 0.0074, 0.3687, 0.289], ["Si", 0.497, 0.1107, 0.8592], ["Si", 0.1477, 0.4981, 0.0453], ["O", 0.3088, 0.527, 0.487], ["Si", 0.9467, 0.1852, 0.5332], ["O", 0.6289, 0.1078, 0.9016], ["O", 0.4966, 0.4614, 0.2386], ["Si", 0.0985, 0.8675, 0.0989], ["O", 0.5601, 0.4341, 0.8395], ["O", 0.906, 0.5618, 0.3035], ["O", 0.2908, 0.124, 0.6456], ["O", 0.099, 0.8087, 0.7466], ["Ti", 0.8437, 0.6928, 0.38], ["Ti", 0.2669, 0.7332, 0.7009], ["O", 0.8409, 0.2425, 0.2118], ["O", 0.1139, 0.1669, 0.9304], ["O", 0.1816, 0.6029, 0.9739], ["O", 0.2675, 0.2986, 0.537], ["O", 0.0888, 0.0023, 0.4033], ["O", 0.4699, 0.3695, 0.0148], ["Ti", 0.8526, 0.4092, 0.5829], ["Si", 0.2513, 0.5203, 0.3679], ["O", 0.6828, 0.301, 0.9714], ["O", 0.0938, 0.4108, 0.9597], ["O", 0.2661, 0.4386, 0.0959], ["O", 0.1605, 0.2783, 0.7365], ["O", 0.8952, 0.9595, 0.2317], ["Ti", 0.1635, 0.0684, 0.2668], ["O", 0.3771, 0.6373, 0.6573], ["Si", 0.8036, 0.6141, 0.7235], ["Si", 0.5923, 0.4025, 0.9657], ["O", 0.4312, 0.4282, 0.6438], ["Si", 0.4095, 0.5409, 0.5753], ["O", 0.3143, 0.6048, 0.2877], ["Si", 0.6601, 0.578, 0.5233], ["O", 0.3107, 0.7353, 0.8453], ["O", 0.8456, 0.1479, 0.9628], ["O", 0.6987, 0.6345, 0.6357], ["O", 0.3004, 0.4027, 0.8477], ["Ti", 0.4441, 0.5993, 0.2055], ["O", 0.3178, 0.8655, 0.6539], ["O", 0.8276, 0.8562, 0.3923], ["Ti", 0.3116, 0.2749, 0.3991], ["O", 0.9291, 0.0559, 0.5478], ["O", 0.6505, 0.8829, 0.2093], ["O", 0.9282, 0.6639, 0.5021], ["O", 0.8683, 0.262, 0.6084], ["O", 0.2385, 0.9972, 0.8383], ["O", 0.6854, 0.1334, 0.1076], ["O", 0.6268, 0.2857, 0.2444], ["Si", 0.9985, 0.4773, 0.3626], ["O", 0.4647, 0.2961, 0.3887], ["O", 0.0162, 0.8556, 0.5152], ["Si", 0.6628, 0.7557, 0.1775], ["O", 0.5579, 0.6918, 0.2327], ["O", 0.0514, 0.1662, 0.2354], ["O", 0.7908, 0.7159, 0.2215], ["Ti", 0.9848, 0.0835, 0.9433], ["O", 0.9591, 0.438, 0.4831], ["O", 0.7469, 0.6232, 0.8421], ["Ti", 0.0121, 0.7271, 0.6109], ["O", 0.7183, 0.4555, 0.5219]]}, "notes_on_the_results": {"known_limit": "Against 12 measured cases on GaN and SiC, ten of this method's conduction edges were within about 0.8 eV, as often high as low. MgO's was about 3 eV too low, and that of an oxide of Al and Ti 1.5 eV too high. So a change in the barrier for electrons between insulators was no better than predicting none. "}, "run_times": ["r²SCAN and HSE06 on the channel's crystal in our DFT code (8 atoms): 8 s on 16 vCPUs (Intel Xeon).", "melt, quench and vibrations of the glass with PET-MAD, 6 runs (108 atoms): 1,523 to 1,794 s each on 4 vCPUs (AMD EPYC).", "r²SCAN relaxation of the glass in our DFT code, 6 runs (108 atoms): 120 to 545 s each on 16 vCPUs (AMD EPYC, Intel Xeon).", "levels of the glass in our DFT code, once with HSE06 and twice with dielectric-dependent PBE0, 6 runs (108 atoms): 301 to 599 s each on 16 vCPUs (AMD EPYC, Intel Xeon).", "melt and quench of the insulator on the channel with PET-MAD, 10 runs (282 atoms): 758 to 1,489 s each on 16 vCPUs (AMD EPYC, Intel Xeon).", "r²SCAN relaxation of the stack in our DFT code, 10 runs (378 atoms): 157 to 323 s each on 16 vCPUs (AMD EPYC, Intel Xeon)."]}